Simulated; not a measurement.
{"formula": "Cs2SiSe4", "space_group": "C2/m", "property": "Bader charges", "method": {"name": "r²SCAN+rVV10, with Bader's analysis of the density", "program": "our DFT code", "known_error": "In our tests on over 100 crystals, our DFT code's and VASP's mean charges of an element differed by 0.01 e in the median, and by about 0.3 e at most, in perchlorates, where our DFT code's match a calculation with all the electrons."}, "notes": ["Sites are numbered by element in the order of the structure's list, and are given only where an element's atoms differ by 0.05 e or more.", "A Bader charge is not an oxidation state: in a salt it's usually smaller, and in an alloy it also counts how the atoms share the space.", "Our own script averages the atoms' charges, and gives any maximum of the density on a bond between two like atoms of a non-metal or metalloid to those atoms.", "The remaining notes are on the crystal's structure and ground state.", "The gap in r²SCAN+rVV10 is typically 20 to 30% too narrow, by our tests."], "values": {"mean_charges_e": {"Cs": 0.81, "Si": 2.25, "Se": -0.97}, "charges_of_unlike_sites_e": {"Se1": -1.24, "Se2": -1.29, "Se3": -0.67}, "mean_basin_volumes_Å3": {"Cs": 39.2, "Si": 8.4, "Se": 38.6}}, "structure": {"cell": {"a": 15.162, "b": 7.577, "c": 10.027, "beta": 121.97}, "sites": [["Cs", "4i", 0.0878, 0, 0.3522], ["Cs", "4i", 0.3407, 0, 0.2186], ["Si", "4i", 0.3435, 0, 0.7997], ["Se", "4i", 0.1869, 0, 0.7687], ["Se", "4i", 0.3731, 0, 0.6072], ["Se", "8j", 0.0887, 0.2554, 0.0361]], "relaxed_in": "r²SCAN+rVV10", "starting_structure": "a measured one from the Crystallography Open Database"}, "ground_state": {"method": "r²SCAN+rVV10", "program": "our DFT code", "energy_above_hull_meV_per_atom": 0, "magnetic_order": "none"}, "run_times": {"this_property": ["Our DFT code, r²SCAN+rVV10 single point with Bader charges (14 atoms, 96 k-points): 19 s on 16 vCPUs (AMD EPYC)."]}}